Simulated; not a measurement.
{"formula": "PbTe", "space_group": "Fm-3m", "property": "the electronic and static permittivities, Born charges and optical vibrations at Γ", "method": {"name": "the dielectric response, starting from the crystal as relaxed in r²SCAN0", "program": "our DFT code", "as_run": ["Our DFT code calculated the response to a field and the vibrations at Γ by perturbation theory in r²SCAN0, for the relaxed crystal."], "in_general": "Perturbation theory gives the electronic permittivity and, except in most magnets, the Born charges. Where it can't take the ground state's functional, another stands in. Harmonic vibrations give the ions' part. Against measurements, r²SCAN's electronic permittivity was typically 5% off (HSE06's 2%), at worst 31% high or 66% low, and the top frequency 3%. Across 120 crystals, r²SCAN's static permittivity was typically 4% off below 20, and 21% above. Our DFT code gives the electrons' response and force constants. A repeat uses VASP. Our own scripts take slopes where runs give only forces or Berry phases, impose symmetry and sum rules, find the modes, and apply Gonze and Lee's formulas."}, "notes": ["Our DFT code calculated the response to a field and the vibrations at Γ by perturbation theory in r²SCAN0, for the relaxed crystal."], "caution": "Some of these results are doubtful; see the notes after them.", "values": {"electronic_permittivity": null, "static_permittivity": null, "refractive_index": null, "birefringence": null, "lowest_optical_vibration_at_Γ_in_cm⁻¹": null, "highest_vibration_at_Γ_without_the_longitudinal_shift_in_cm⁻¹": null, "highest_vibration_at_Γ_with_the_longitudinal_shift_in_cm⁻¹": null}, "structure": {"cell": {"a": 6.511}, "sites": [["Pb", "4a", 0, 0, 0], ["Te", "4b", 0.5, 0.5, 0.5]], "relaxed_in": "r²SCAN0", "starting_structure": "a measured one from the Crystallography Open Database"}, "notes_on_the_results": {"notes": ["This tool's values are printed only as calculated, and are too unsure to count as results. The response to a field didn't converge with the k-points of our usual mesh, nor with those of a finer one.", "Electronic permittivity ε∞, with the ions held: 18.08. Well below the gap and above the vibrations, the mean gives a refractive index of 4.252.", "Born charges in e, as means over directions: Pb +5.78, Te −5.78.", "The static permittivity is too unsure to count as a result. A vibration at Γ is imaginary, at 28i cm⁻¹, so in r²SCAN0 the crystal would distort, unless zero-point motion or heat holds it. The ions' response holds only at a minimum. Moving the atoms along the vibration at 28i cm⁻¹ would lower the space group to I4mm, R3m or Imm2, or further, depending on how its components are combined. From the electrons and the real vibrations alone, the static permittivity would be 18.1.", "Optical vibrations at Γ, without the longitudinal shift, in cm⁻¹: 28i* (×3). Those marked * are infrared-active. With the field that a long polar wave brings, the highest frequency in any direction is 126 cm⁻¹."], "on_the_method": {"caveats": ["This tool's values are printed only as calculated, and are too unsure to count as results.", "The static permittivity is too unsure to count as a result. A vibration at Γ is imaginary, at 28i cm⁻¹, so in r²SCAN0 the crystal would distort, unless zero-point motion or heat holds it."]}}, "run_times": {"this_calculation": ["Our DFT code, r²SCAN0 DFPT Γ-point phonons with their ground state (2 atoms, 7×7×7 k-mesh): 1.7 min on 16 vCPUs (Intel Xeon).", "Our DFT code, r²SCAN0 single point (2 atoms, 5×5×5 k-mesh): 17 s on 16 vCPUs (Intel Xeon).", "Our DFT code, r²SCAN0 DFPT permittivity and Born charges with their ground state (2 atoms, 5×5×5 k-mesh): 20 s on 16 vCPUs (Intel Xeon).", "Our DFT code, r²SCAN0 DFPT permittivity and Born charges with their ground state (2 atoms, 432 k-points): 35 s on 32 vCPUs (Intel Xeon).", "Our DFT code, r²SCAN DFPT permittivity and Born charges with their ground state, 3 runs (2 atoms): from 6 s (5×5×5 k-mesh) to 63 s (7×7×7 k-mesh, 12×12×12 non-uniform k-mesh for the field's response in a reduced basis) on 4 vCPUs (Intel Xeon), summing to 86 s.", "Together these used 62 vCPU-minutes."]}}